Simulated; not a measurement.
{"formula": "LiAcPuO5", "space_group": "C2/c", "property": "magnetic ordering temperature, exchange couplings and magnons", "method": {"name": "r²SCAN+U (U = 1 eV on Pu) fit to collinear orders' energies, with a classical Monte Carlo", "program": "The DFT code and UppASD 6.0.2", "known_error": "Our tests had too few crystals with such spins to give its error."}, "notes": ["The couplings are from the energies of collinear orders, with the relaxed crystal held. 16 runs were made, in cells of up to 32 atoms. The k-meshes have 20 to 45 points.", "The Curie–Weiss temperature is much rougher than an ordering temperature, and can have the wrong sign where couplings compete.", "With the same couplings, quantum spins S would have mean-field and Curie–Weiss temperatures (S + 1)/S times as large as these classical ones.", "With a U the couplings and magnons may still be too strong. Classical spins order too low, which can hide that in the temperature.", "The remaining notes are on the crystal's structure and ground state.", "With spin–orbit coupling a gap in r²SCAN+U is usually too narrow, so it needn't be nearer the real one than the gap without.", "r²SCAN+U can choose the wrong magnetic order, or give one to a crystal that really has none."], "caution": "Some of these results are doubtful; see the notes after them.", "values": {"neel_temperature_K": null}, "structure": {"cell": {"a": 7.075, "b": 9.717, "c": 8.088, "beta": 116.59}, "sites": [["Li", "4e", 0, 0.0587, 0.25], ["Ac", "4e", 0, 0.4268, 0.25], ["Pu", "4c", 0.25, 0.25, 0], ["O", "4e", 0, 0.678, 0.25], ["O", "8f", 0.0486, 0.2057, 0.095], ["O", "8f", 0.2384, 0.4527, 0.0861]], "relaxed_in": "r²SCAN+U (U = 1 eV on Pu)", "starting_structure": "a calculated one from the Alexandria database"}, "ground_state": {"method": "r²SCAN+U", "program": "dft", "energy_above_hull_meV_per_atom": 51, "magnetic_order": "antiferromagnetic"}, "notes_on_the_results": {"notes": ["Because of the f moments of Pu, none of the figures below is given as a value.", "They are fitted to E = −Σ J e·e over pairs of unit vectors, so a positive J favours parallel spins. There are 7 couplings, out to 8.0 Å, which take in those of longer bonds. The fit has no separate term for one bond within that reach, at 8.03 Å, so its coupling is either missing or taken in by others. The fit misses the energies by 0.00 meV per spin, where those energies span 8.8 meV per spin. The spins are Pu 2.0 μB, by the orders' net moments. Spin–orbit coupling is left out, and the functional describes the f moments of Pu badly, so what follows may be far from the truth.", "The chief couplings in meV, each with the first atom's number of such neighbours and how their spins lie: Pu–Pu +3.83 (2 at 4.01 Å, parallel), −0.11 (2 at 6.01 Å, half opposed), +0.04 (2 at 6.01 Å, half opposed), +0.05 (4 at 6.32 Å, half opposed), −0.55 (2 at 6.46 Å, opposed), −0.01 (2 at 7.08 Å, opposed), +0.15 (2 at 8.02 Å, parallel).", "All of one atom's couplings add up to: Pu +9.08 meV. In such a sum each counts as positive where it favours this order. In the model, parallel spins lie 1.1 meV per spin above this order, with the structure held.", "This order isn't quite stable in the model, but cooling it in UppASD finds nothing that is lower by a thousandth of its energy.", "In a classical Monte Carlo (UppASD) it orders at 11 K, against 35 K in mean field. In one direction its order has next to no stiffness, since its layers or chains are hardly coupled or since couplings cancel, and a lone layer or chain of such spins never quite orders. So the Monte Carlo's figure is only an estimate: the temperature at which the order spreads across the finite sample that was simulated, or across one of its layers. Whether and where the real crystal orders would depend on its anisotropy and on quantum fluctuations, which are left out. The Curie–Weiss temperature is +27 K for these classical spins.", "Since this order isn't stable in the model, it has no magnons.", "The remaining notes are on the crystal's structure and ground state.", "The ground state's moments on plutonium are the spins alone, without the orbital moments that spin–orbit coupling brings. The real moments on plutonium, and their order, may be quite different, or they may vanish.", "The ground state's band edges weren't searched for again with spin–orbit coupling, so its gap with that may be too wide."]}, "run_times": {"this_property": ["r²SCAN+U single point, 15 runs (spin-polarised): from 31 s (16 atoms, 45 k-points) to 81 s (32 atoms, 24 k-points) on 16 vCPUs, summing to 14 min.", "r²SCAN+U single point (16 atoms, 45 k-points, spin-polarised): 59 s on 4 vCPUs (Intel Xeon).", "UppASD, classical Heisenberg Monte Carlo temperature scan with the model's ground state (4 spins and 32 couplings per cell, supercells of some thousands of spins): 31 s on 16 vCPUs (Intel Xeon).", "Together these used 3.9 vCPU-hours."]}}